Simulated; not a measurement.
{"formula": "Ca2Ir4GeSi3", "space_group": "P-4m2", "property": "electric field gradients and quadrupole couplings", "method": {"name": "r²SCAN", "program": "dft", "known_error": "These runs use's own PAW data, which differ from the ground state's."}, "notes": ["The gradients are for atoms at rest. Vzz is the tensor's principal value of largest size. A coupling is the size of eQVzz/h, for the isotope's tabulated quadrupole moment Q (Stone, IAEA, INDC(NDS)-0833, 2021). A site's number counts its element's sites in the structure's order.", "Spin–orbit coupling is left out, which can move the gradients at and beside Ir. In our tests it moved some heavy elements' by next to nothing, and Bi's in Bi₂Se₃ by over half."], "caution": "Some of these results are doubtful; see the notes after them.", "values": {"sites": {"Ca": {"Vzz_1e21_V_per_m2": 1.37, "asymmetry": 0.17, "isotope": "43Ca", "quadrupole_coupling_size_MHz": 1.35, "highest_NQR_line_MHz": 0.289}, "Ir1": {"Vzz_1e21_V_per_m2": 18.8, "asymmetry": 0.0, "Vzz_axis": "along c", "isotope": "191Ir", "quadrupole_coupling_size_MHz": 371, "highest_NQR_line_MHz": 186}, "Ir2": {"Vzz_1e21_V_per_m2": 18.8, "asymmetry": 0.0, "Vzz_axis": "along c", "isotope": "191Ir", "quadrupole_coupling_size_MHz": 372, "highest_NQR_line_MHz": 186}, "Ir3": {"Vzz_1e21_V_per_m2": -14.2, "asymmetry": 0.15, "Vzz_axis": "along c (towards a neighbouring Si)", "isotope": "191Ir", "quadrupole_coupling_size_MHz": 280, "highest_NQR_line_MHz": 141}, "Ge": {"Vzz_1e21_V_per_m2": -5.38, "asymmetry": 0.0, "isotope": "73Ge", "quadrupole_coupling_size_MHz": 25.5, "highest_NQR_line_MHz": 4.25}, "Si1": {"Vzz_1e21_V_per_m2": -2.26, "asymmetry": 0.0}, "Si2": {"Vzz_1e21_V_per_m2": -2.2, "asymmetry": 0.01}}}, "structure": {"cell": {"a": 4.14, "c": 9.917}, "sites": [["Ca", "2g", 0, 0.5, 0.2496], ["Ir", "1a", 0, 0, 0], ["Ir", "1b", 0.5, 0.5, 0], ["Ir", "2g", 0, 0.5, 0.6323], ["Ge", "1c", 0.5, 0.5, 0.5], ["Si", "1d", 0, 0, 0.5], ["Si", "2g", 0, 0.5, 0.8749]], "relaxed_in": "r²SCAN", "starting_structure": "a calculated one from the Alexandria database"}, "ground_state": {"method": "r²SCAN", "program": "dft", "energy_above_hull_meV_per_atom": 53, "magnetic_order": "none"}, "notes_on_the_results": {"notes": ["By Löwdin's projections in the DFT code, Ir1's d orbitals hold 8.14 electrons, and dxy + dx²−y² − (dxz + dyz)/2 − dz² is −0.27, with z along the axis of Vzz; Ir2's d orbitals hold 8.14 electrons, and dxy + dx²−y² − (dxz + dyz)/2 − dz² is −0.27, with z along the axis of Vzz; Ir3's d orbitals hold 8.19 electrons, and dxy + dx²−y² − (dxz + dyz)/2 − dz² is +0.03, with z along the axis of Vzz. These counts move charge from anions to cations, so they compare only between sites with like neighbours, and to about 0.03 electron. A positive imbalance makes Vzz more positive, but uneven p orbitals, which aren't counted, often outweigh it.", "The gradient at Ir1, Ir2 and Ir3 is less sure than the known error says.", "At Ca, Ge, Si1 and Si2, a coarser mesh of k-points may change the gradient by up to a quarter, or by 0.04 × 10²¹ V/m² where it is small."]}, "run_times": {"this_property": ["r²SCAN single point with electric field gradients (10 atoms, 2,352 k-points): 2.0 min on 4 vCPUs (Intel Xeon).", "r²SCAN single point with electric field gradients on a coarser k-mesh as a check (10 atoms, 1,152 k-points): 1.8 min on 4 vCPUs (Intel Xeon).", "r²SCAN single point (10 atoms, 576 k-points): 49 s on 4 vCPUs (Intel Xeon).", "Together these used 19 vCPU-minutes."]}}